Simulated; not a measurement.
{"formula": "Ca3Fe2N4", "space_group": "Imm2", "property": "Bader charges", "method": {"name": "r²SCAN, with Bader's analysis of the density", "program": "our DFT code", "known_error": "In our tests on over 100 crystals, our DFT code's and VASP's mean charges of an element differed by 0.01 e in the median, and by about 0.3 e at most, in perchlorates, where our DFT code's match a calculation with all the electrons."}, "notes": ["Sites are numbered by element in the order of the structure's list, and are given only where an element's atoms differ by 0.05 e or more.", "A Bader charge is not an oxidation state: in a salt it's usually smaller, and in an alloy it also counts how the atoms share the space.", "Our own script averages the atoms' charges, and gives any maximum of the density on a bond between two like atoms of a non-metal or metalloid to those atoms.", "The remaining notes are on the crystal's structure and ground state.", "r²SCAN can choose the wrong magnetic order, or give one to a crystal that really has none."], "caution": "The crystal's structure or ground state is in some doubt; see the notes after the results.", "structure": {"cell": {"a": 4.822, "b": 10.27, "c": 5.906}, "sites": [["Ca", "2a", 0, 0, 0], ["Ca", "4d", 0, 0.3124, 0.2837], ["Fe", "4d", 0, 0.3846, 0.806], ["N", "2b", 0, 0.5, 0.0287], ["N", "2b", 0, 0.5, 0.5681], ["N", "4d", 0, 0.2211, 0.87]], "relaxed_in": "r²SCAN", "starting_structure": "a calculated one from the Materials Project"}, "values": {"mean_charges_e": {"Ca": 1.49, "Fe": 0.81, "N": -1.52}, "charges_of_unlike_sites_e": {"N1": -1.31, "N2": -1.57, "N3": -1.6}, "mean_basin_volumes_Å3": {"Ca": 13.5, "Fe": 16.3, "N": 18.3}}, "ground_state": {"method": "r²SCAN", "program": "our DFT code", "energy_above_hull_meV_per_atom": 88, "magnetic_order": "antiferromagnetic"}, "notes_on_the_results": {"notes": ["The remaining notes are on the crystal's structure and ground state.", "Without a U, the gap in r²SCAN of a compound with moments on an open d shell can be several times too narrow."]}, "run_times": {"this_property": ["Our DFT code, r²SCAN single point with Bader charges (18 atoms, 128 k-points, spin-polarised): 35 s on 16 vCPUs (AMD EPYC)."]}}